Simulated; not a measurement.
{"material": "amorphous Zr₀.₆Hf₀.₄O₂ on GaAs", "family": "amorphous insulators on silicon, germanium and other cubic channels", "design": {"channel": "GaAs", "host": "Zr", "guest": "Hf", "share": 0.4, "nitrogen": 0}, "what": "one periodic stack of amorphous Zr₀.₆Hf₀.₄O₂ and GaAs(001), with two interfaces", "formula": "Ga48Hf17Zr25As40O96", "method": "A stack is periodic, with two abrupt interfaces on GaAs(001), and has no native oxide, interlayer, hydrogen or fixed charge. Both of the channel's faces end in Ga. The insulator has just enough extra anions to take the electrons of the faces' cut bonds. The insulator was melted and quenched between the faces by the learned potential PET-MAD, with every mass set to 25 u, under restraints that keep the channel whole, its back bonds free of anions, the anions apart and the film unpolarised. Then r²SCAN relaxed it for up to about eight steps at one k-point, with the channel's inner planes held, and lined up the two sides by the potentials at their atoms. The insulator's edges are medians over 6 cells of the glass alone, which PET-MAD quenched and r²SCAN relaxed. They are from PBE0 with 1/ε∞ of exact exchange, in one snapshot of PET-MAD's zero-point and 300 K vibrations. The channel's edges are HSE06's at r²SCAN's lattice, with the valence edge raised as spin–orbit coupling raises r²SCAN's. The code is our DFT code, but for the channel's lattice and spin–orbit shift and the glass's ε∞, which are VASP's.", "check_against_measurements": {"summary": "This method failed its check, against internal photoemission from one group on 12 channels and photoemission from seven groups on silicon. Between channels, a change in the insulator's conduction edge over the channel's valence edge was 0.68 eV off (root mean square), where 0.5 was allowed and predicting no change gives 0.70. A change of insulator was 0.69 eV off for electrons, against 0.64, and 0.87 for holes, against 0.92. Without silica, both were about twice as far off as predicting no change. Against internal photoemission, the conduction edges of insulators other than silica lay 0.5 eV too low on silicon, on average, and 0.5 eV too high on germanium. Barriers for holes were 0.7 eV too high on average, and Al₂O₃'s and HfO₂'s on silicon 0.9 to 2.3 eV too high. Nine of the alloy channels weren't compared, SiGe among them. The channel's gap, which the barrier for electrons subtracts, is unchecked, as are the density, the permittivity and the bonds.", "properties": {}}, "caveats": ["The potential feels no long-range field, and it sets where the ions near the interface end up, and so the interface's dipole. Melting eight pairs again in r²SCAN moved their mean barriers by up to 0.7 eV, and the standard errors leave that out.", "A stack has a gap if r²SCAN gives it over 0.3 eV at its one k-point. The others are averaged in, and the mean is unsound if they are the majority.", "By our own rule, a cell is partly crystallised if its cations' strongest Bragg peak is over half a perfect crystal's. Glassy ones have 0.15 to 0.4 of it, and some lie between.", "The hybrid's gaps of these glasses can miss those of real films by about 2 eV either way. Silica's is 9.9 eV against a measured 8.9 (Afanas'ev and Stesmans, 2000)."], "this_stack": {"electron_barrier_ev": 2.047, "hole_barrier_ev": 2.354, "r2scan_gap_at_one_k_point_ev": 1.727}, "mean_of_all_stacks": {"electron_barrier_ev": 1.685, "hole_barrier_ev": 2.717, "percent_with_a_gap": 100.0}, "partly_crystallised": false, "strongest_bragg_peak_of_the_cations": 0.169, "mean_atom_of_the_channel_faces": {"bonds_to_insulator_anions": 2.062, "bonds_to_insulator_cations": 0.125, "bonds_along_the_face": 0.0, "share_with_under_four_bonds": 0.0}, "largest_force_left_ev_angstrom": 0.091, "quench_ps": 13.8, "structure_from_learned_potential": {"lattice_angstrom": [[11.336, 0.0, 0.0], [0.0, 11.336, 0.0], [0.0, 0.0, 31.319]], "sites_fractional": [["Ga", 0.9894, 0.9948, 0.4408], ["Ga", 0.2703, 0.2804, 0.4589], ["Ga", 0.9971, 0.5134, 0.4476], ["Ga", 0.2152, 0.7268, 0.4621], ["Ga", 0.5374, 0.0107, 0.4684], ["Ga", 0.7202, 0.2476, 0.4564], ["Ga", 0.4964, 0.4861, 0.4422], ["Ga", 0.7729, 0.774, 0.4568], ["As", 0.1216, 0.3688, 0.4095], ["As", 0.3814, 0.1229, 0.4186], ["As", 0.1336, 0.8686, 0.4069], ["As", 0.3713, 0.6328, 0.4077], ["As", 0.6265, 0.3665, 0.4023], ["As", 0.8648, 0.1381, 0.4081], ["As", 0.6274, 0.8797, 0.4127], ["As", 0.865, 0.631, 0.4061], ["Ga", 0.0002, 0.2499, 0.3623], ["Ga", 0.2582, 0.0028, 0.3654], ["Ga", 0.0024, 0.7501, 0.3615], ["Ga", 0.2495, 0.5009, 0.3638], ["Ga", 0.492, 0.2392, 0.3628], ["Ga", 0.748, 0.0016, 0.3634], ["Ga", 0.4998, 0.752, 0.3639], ["Ga", 0.7506, 0.5005, 0.3603], ["As", 0.125, 0.125, 0.3167], ["As", 0.375, 0.375, 0.3167], ["As", 0.125, 0.625, 0.3167], ["As", 0.375, 0.875, 0.3167], ["As", 0.625, 0.125, 0.3167], ["As", 0.875, 0.375, 0.3167], ["As", 0.625, 0.625, 0.3167], ["As", 0.875, 0.875, 0.3167], ["Ga", 0.0, 0.0, 0.2715], ["Ga", 0.25, 0.25, 0.2715], ["Ga", 0.0, 0.5, 0.2715], ["Ga", 0.25, 0.75, 0.2715], ["Ga", 0.5, 0.0, 0.2715], ["Ga", 0.75, 0.25, 0.2715], ["Ga", 0.5, 0.5, 0.2715], ["Ga", 0.75, 0.75, 0.2715], ["As", 0.125, 0.375, 0.2262], ["As", 0.375, 0.125, 0.2262], ["As", 0.125, 0.875, 0.2262], ["As", 0.375, 0.625, 0.2262], ["As", 0.625, 0.375, 0.2262], ["As", 0.875, 0.125, 0.2262], ["As", 0.625, 0.875, 0.2262], ["As", 0.875, 0.625, 0.2262], ["Ga", 0.0, 0.25, 0.181], ["Ga", 0.25, 0.0, 0.181], ["Ga", 0.0, 0.75, 0.181], ["Ga", 0.25, 0.5, 0.181], ["Ga", 0.5, 0.25, 0.181], ["Ga", 0.75, 0.0, 0.181], ["Ga", 0.5, 0.75, 0.181], ["Ga", 0.75, 0.5, 0.181], ["As", 0.125, 0.125, 0.1357], ["As", 0.375, 0.375, 0.1357], ["As", 0.125, 0.625, 0.1357], ["As", 0.375, 0.875, 0.1357], ["As", 0.625, 0.125, 0.1357], ["As", 0.875, 0.375, 0.1357], ["As", 0.625, 0.625, 0.1357], ["As", 0.875, 0.875, 0.1357], ["Ga", 0.9993, 0.9996, 0.091], ["Ga", 0.2518, 0.2477, 0.0883], ["Ga", 0.9962, 0.5057, 0.0901], ["Ga", 0.2487, 0.753, 0.0902], ["Ga", 0.4975, 0.0007, 0.0881], ["Ga", 0.7465, 0.2532, 0.0904], ["Ga", 0.5025, 0.4995, 0.0912], ["Ga", 0.7492, 0.7538, 0.0886], ["As", 0.1273, 0.3867, 0.0458], ["As", 0.3676, 0.1131, 0.0389], ["As", 0.1209, 0.8764, 0.0437], ["As", 0.3883, 0.6381, 0.0473], ["As", 0.6257, 0.3785, 0.0428], ["As", 0.8706, 0.1243, 0.0469], ["As", 0.6244, 0.8812, 0.0408], ["As", 0.8802, 0.635, 0.0425], ["Ga", 0.0105, 0.2426, 0.0083], ["Ga", 0.2129, 0.0075, 0.9912], ["Ga", 0.9902, 0.7738, 0.9932], ["Ga", 0.2798, 0.4966, 0.0063], ["Ga", 0.482, 0.2611, 0.0011], ["Ga", 0.7713, 0.9869, 0.9976], ["Ga", 0.5196, 0.7427, 0.9938], ["Ga", 0.7294, 0.5352, 0.0017], ["O", 0.1654, 0.6749, 0.7583], ["O", 0.2235, 0.2474, 0.5125], ["O", 0.285, 0.0398, 0.826], ["O", 0.8444, 0.9254, 0.5555], ["O", 0.5378, 0.4583, 0.6465], ["O", 0.7403, 0.8463, 0.6201], ["Zr", 0.606, 0.7771, 0.6569], ["Hf", 0.527, 0.5928, 0.7959], ["O", 0.5641, 0.5219, 0.4959], ["Zr", 0.9037, 0.3279, 0.7252], ["O", 0.0594, 0.0653, 0.8292], ["O", 0.2146, 0.639, 0.8827], ["O", 0.0488, 0.2414, 0.6856], ["O", 0.9247, 0.5274, 0.5054], ["O", 0.7298, 0.2813, 0.8876], ["Zr", 0.0255, 0.6532, 0.8857], ["O", 0.0202, 0.9213, 0.7398], ["O", 0.7426, 0.34, 0.5062], ["O", 0.7326, 0.0446, 0.9426], ["O", 0.3808, 0.763, 0.7655], ["Zr", 0.4587, 0.0824, 0.8204], ["O", 0.5673, 0.2053, 0.8427], ["Zr", 0.6202, 0.1506, 0.9047], ["Hf", 0.7542, 0.5973, 0.7365], ["O", 0.3837, 0.4182, 0.5832], ["O", 0.976, 0.8024, 0.6576], ["Zr", 0.1803, 0.9683, 0.8746], ["O", 0.9485, 0.2474, 0.8693], ["O", 0.1923, 0.1393, 0.8974], ["O", 0.3709, 0.191, 0.5921], ["O", 0.7067, 0.6304, 0.6723], ["O", 0.2843, 0.9076, 0.5846], ["O", 0.9828, 0.1692, 0.7607], ["O", 0.0272, 0.4538, 0.7097], ["O", 0.2067, 0.4798, 0.5399], ["O", 0.9237, 0.414, 0.7787], ["Zr", 0.4808, 0.2878, 0.6321], ["O", 0.1082, 0.3738, 0.617], ["O", 0.7855, 0.504, 0.9481], ["Zr", 0.4074, 0.5751, 0.6246], ["Hf", 0.8296, 0.9072, 0.9055], ["O", 0.1296, 0.5898, 0.4669], ["Hf", 0.3346, 0.3937, 0.8107], ["O", 0.498, 0.0252, 0.887], ["O", 0.9162, 0.6567, 0.7423], ["O", 0.8575, 0.3401, 0.6474], ["Zr", 0.0405, 0.7632, 0.7177], ["O", 0.2868, 0.6906, 0.5954], ["Hf", 0.7134, 0.2062, 0.5532], ["O", 0.4617, 0.5458, 0.7401], ["O", 0.7606, 0.434, 0.7094], ["Zr", 0.511, 0.843, 0.8806], ["O", 0.0848, 0.7193, 0.9482], ["Zr", 0.4068, 0.4216, 0.9234], ["O", 0.5294, 0.8298, 0.5977], ["Zr", 0.2288, 0.7143, 0.8223], ["O", 0.3098, 0.2747, 0.6719], ["Zr", 0.2326, 0.3031, 0.5705], ["O", 0.1554, 0.3411, 0.8045], ["Hf", 0.3166, 0.6246, 0.7208], ["O", 0.328, 0.3631, 0.8722], ["O", 0.7627, 0.4972, 0.8663], ["O", 0.6893, 0.5123, 0.7872], ["Zr", 0.7361, 0.5336, 0.5218], ["O", 0.6382, 0.6488, 0.9734], ["O", 0.05, 0.6685, 0.5899], ["O", 0.5123, 0.4201, 0.8175], ["O", 0.6669, 0.8204, 0.91], ["O", 0.8641, 0.7319, 0.8926], ["Hf", 0.397, 0.7944, 0.5558], ["O", 0.1049, 0.1282, 0.9809], ["Zr", 0.0764, 0.5972, 0.5345], ["Hf", 0.8999, 0.9233, 0.6211], ["O", 0.5641, 0.6811, 0.8551], ["O", 0.0564, 0.0387, 0.492], ["O", 0.5334, 0.2295, 0.6873], ["Zr", 0.8676, 0.3918, 0.9086], ["O", 0.6449, 0.0551, 0.5729], ["O", 0.4413, 0.7778, 0.9432], ["Zr", 0.0366, 0.1573, 0.9179], ["O", 0.3411, 0.5739, 0.8147], ["O", 0.2782, 0.5243, 0.6638], ["O", 0.513, 0.905, 0.5157], ["O", 0.3626, 0.2277, 0.7841], ["Hf", 0.1498, 0.788, 0.6208], ["O", 0.8726, 0.8746, 0.9718], ["Hf", 0.1734, 0.3869, 0.6788], ["O", 0.482, 0.6279, 0.5659], ["Zr", 0.0762, 0.4962, 0.7745], ["O", 0.9445, 0.2854, 0.9561], ["O", 0.9985, 0.9892, 0.9075], ["O", 0.2118, 0.1117, 0.7344], ["Zr", 0.1709, 0.1638, 0.7941], ["O", 0.7978, 0.022, 0.8561], ["O", 0.6412, 0.2997, 0.6], ["Hf", 0.5227, 0.8623, 0.757], ["O", 0.5477, 0.5061, 0.9117], ["Hf", 0.0588, 0.0619, 0.7047], ["O", 0.0715, 0.6044, 0.8246], ["O", 0.3776, 0.4042, 0.4734], ["O", 0.6038, 0.8906, 0.7011], ["Hf", 0.6832, 0.622, 0.905], ["O", 0.0499, 0.9137, 0.5868], ["O", 0.239, 0.4601, 0.7416], ["O", 0.7451, 0.5254, 0.5827], ["Hf", 0.3941, 0.1539, 0.7152], ["O", 0.9244, 0.0716, 0.6545], ["O", 0.152, 0.976, 0.66], ["Zr", 0.6658, 0.892, 0.5595], ["O", 0.5378, 0.9116, 0.8188], ["O", 0.6319, 0.7185, 0.761], ["O", 0.5177, 0.2525, 0.942], ["Hf", 0.267, 0.7358, 0.9306], ["Hf", 0.0013, 0.9073, 0.5244], ["O", 0.3655, 0.3681, 0.9859], ["O", 0.7718, 0.2448, 0.793], ["O", 0.2303, 0.9202, 0.9409], ["Zr", 0.7189, 0.4536, 0.6423], ["Zr", 0.6801, 0.3613, 0.8281], ["O", 0.1392, 0.1597, 0.5967], ["O", 0.3251, 0.8267, 0.8702], ["O", 0.8747, 0.1903, 0.5716], ["O", 0.1099, 0.7708, 0.5124], ["O", 0.0071, 0.4889, 0.8999], ["Zr", 0.3855, 0.5217, 0.5256], ["O", 0.6427, 0.1309, 0.4891], ["O", 0.4467, 0.6938, 0.6708], ["O", 0.3335, 0.692, 0.5053], ["O", 0.1006, 0.8206, 0.8513], ["Zr", 0.9794, 0.2325, 0.621], ["O", 0.3859, 0.041, 0.6682], ["O", 0.1906, 0.7347, 0.6809], ["O", 0.3035, 0.5624, 0.9522], ["Zr", 0.2738, 0.0527, 0.6203], ["Hf", 0.8922, 0.1408, 0.8228], ["O", 0.7314, 0.7152, 0.5105], ["O", 0.4771, 0.0396, 0.7565], ["O", 0.8958, 0.8751, 0.4698]]}, "structure_after_r2scan": {"lattice_angstrom": [[11.336, 0.0, 0.0], [0.0, 11.336, 0.0], [0.0, 0.0, 31.319]], "sites_fractional": [["Ga", 0.9894, 0.9941, 0.4411], ["Ga", 0.2739, 0.2791, 0.4579], ["Ga", 0.9988, 0.5107, 0.4469], ["Ga", 0.2195, 0.7227, 0.4611], ["Ga", 0.5393, 0.0081, 0.4688], ["Ga", 0.7194, 0.2476, 0.4563], ["Ga", 0.4983, 0.4867, 0.4413], ["Ga", 0.7747, 0.7719, 0.4569], ["As", 0.1229, 0.367, 0.4091], ["As", 0.3833, 0.121, 0.4181], ["As", 0.1336, 0.8688, 0.407], ["As", 0.3723, 0.6325, 0.4072], ["As", 0.6273, 0.3663, 0.4017], ["As", 0.8648, 0.1372, 0.4087], ["As", 0.6287, 0.8787, 0.4128], ["As", 0.8664, 0.6299, 0.4061], ["Ga", 0.9995, 0.249, 0.3623], ["Ga", 0.2575, 0.0028, 0.3652], ["Ga", 0.0026, 0.7508, 0.3617], ["Ga", 0.2491, 0.5003, 0.3636], ["Ga", 0.4919, 0.2386, 0.3627], ["Ga", 0.748, 0.0012, 0.3636], ["Ga", 0.501, 0.753, 0.3638], ["Ga", 0.751, 0.5007, 0.3603], ["As", 0.125, 0.125, 0.3167], ["As", 0.375, 0.375, 0.3167], ["As", 0.125, 0.625, 0.3167], ["As", 0.375, 0.875, 0.3167], ["As", 0.625, 0.125, 0.3167], ["As", 0.875, 0.375, 0.3167], ["As", 0.625, 0.625, 0.3167], ["As", 0.875, 0.875, 0.3167], ["Ga", 0.0, 0.0, 0.2715], ["Ga", 0.25, 0.25, 0.2715], ["Ga", 0.0, 0.5, 0.2715], ["Ga", 0.25, 0.75, 0.2715], ["Ga", 0.5, 0.0, 0.2715], ["Ga", 0.75, 0.25, 0.2715], ["Ga", 0.5, 0.5, 0.2715], ["Ga", 0.75, 0.75, 0.2715], ["As", 0.125, 0.375, 0.2262], ["As", 0.375, 0.125, 0.2262], ["As", 0.125, 0.875, 0.2262], ["As", 0.375, 0.625, 0.2262], ["As", 0.625, 0.375, 0.2262], ["As", 0.875, 0.125, 0.2262], ["As", 0.625, 0.875, 0.2262], ["As", 0.875, 0.625, 0.2262], ["Ga", 0.0, 0.25, 0.181], ["Ga", 0.25, 0.0, 0.181], ["Ga", 0.0, 0.75, 0.181], ["Ga", 0.25, 0.5, 0.181], ["Ga", 0.5, 0.25, 0.181], ["Ga", 0.75, 0.0, 0.181], ["Ga", 0.5, 0.75, 0.181], ["Ga", 0.75, 0.5, 0.181], ["As", 0.125, 0.125, 0.1357], ["As", 0.375, 0.375, 0.1357], ["As", 0.125, 0.625, 0.1357], ["As", 0.375, 0.875, 0.1357], ["As", 0.625, 0.125, 0.1357], ["As", 0.875, 0.375, 0.1357], ["As", 0.625, 0.625, 0.1357], ["As", 0.875, 0.875, 0.1357], ["Ga", 0.9992, 0.9989, 0.0906], ["Ga", 0.2509, 0.2474, 0.0886], ["Ga", 0.996, 0.5048, 0.0902], ["Ga", 0.2482, 0.7534, 0.0903], ["Ga", 0.4975, 0.9999, 0.0882], ["Ga", 0.7475, 0.2518, 0.0903], ["Ga", 0.5026, 0.4992, 0.091], ["Ga", 0.7492, 0.7532, 0.0885], ["As", 0.1243, 0.3834, 0.0457], ["As", 0.3632, 0.109, 0.0399], ["As", 0.1191, 0.873, 0.0433], ["As", 0.3871, 0.6385, 0.0476], ["As", 0.6258, 0.3765, 0.0431], ["As", 0.8688, 0.1208, 0.0462], ["As", 0.6233, 0.8788, 0.0408], ["As", 0.879, 0.6328, 0.0426], ["Ga", 0.0095, 0.2382, 0.0077], ["Ga", 0.2097, 0.0034, 0.9902], ["Ga", 0.988, 0.7692, 0.9926], ["Ga", 0.2767, 0.4959, 0.0081], ["Ga", 0.4789, 0.2576, 0.0041], ["Ga", 0.7699, 0.9821, 0.9965], ["Ga", 0.5181, 0.7392, 0.9935], ["Ga", 0.7285, 0.532, 0.0017], ["O", 0.1635, 0.6708, 0.7578], ["O", 0.2316, 0.2423, 0.5117], ["O", 0.2819, 0.0295, 0.8253], ["O", 0.85, 0.9131, 0.5556], ["O", 0.5408, 0.4532, 0.646], ["O", 0.743, 0.8415, 0.6205], ["Zr", 0.6091, 0.7729, 0.6574], ["Hf", 0.5218, 0.5846, 0.7954], ["O", 0.5675, 0.5197, 0.4949], ["Zr", 0.9058, 0.3212, 0.7203], ["O", 0.0572, 0.0596, 0.8277], ["O", 0.2112, 0.6314, 0.8828], ["O", 0.0532, 0.2357, 0.6838], ["O", 0.9257, 0.526, 0.5047], ["O", 0.7205, 0.2773, 0.8909], ["Zr", 0.0233, 0.6437, 0.8852], ["O", 0.0179, 0.9138, 0.738], ["O", 0.742, 0.3381, 0.5063], ["O", 0.7291, 0.0376, 0.9415], ["O", 0.3817, 0.7533, 0.7666], ["Zr", 0.4553, 0.0742, 0.8209], ["O", 0.5594, 0.1998, 0.8451], ["Zr", 0.6113, 0.1462, 0.9066], ["Hf", 0.7529, 0.5872, 0.7375], ["O", 0.3867, 0.4121, 0.5826], ["O", 0.9782, 0.7945, 0.6564], ["Zr", 0.1767, 0.9607, 0.874], ["O", 0.9398, 0.2375, 0.869], ["O", 0.1874, 0.1323, 0.8958], ["O", 0.3733, 0.1855, 0.5922], ["O", 0.7078, 0.6252, 0.6731], ["O", 0.2893, 0.903, 0.5845], ["O", 0.9747, 0.1615, 0.7576], ["O", 0.0246, 0.4503, 0.706], ["O", 0.2096, 0.4748, 0.5392], ["O", 0.9216, 0.4057, 0.7751], ["Zr", 0.4807, 0.2833, 0.6326], ["O", 0.1078, 0.3686, 0.6147], ["O", 0.7853, 0.5001, 0.9484], ["Zr", 0.4117, 0.5718, 0.6239], ["Hf", 0.8269, 0.8999, 0.9044], ["O", 0.132, 0.5861, 0.4657], ["Hf", 0.3291, 0.3846, 0.8161], ["O", 0.4933, 0.017, 0.8873], ["O", 0.9159, 0.6474, 0.7425], ["O", 0.8583, 0.3306, 0.6478], ["Zr", 0.0391, 0.7554, 0.7167], ["O", 0.2916, 0.687, 0.5953], ["Hf", 0.7131, 0.2015, 0.5528], ["O", 0.4594, 0.5382, 0.7393], ["O", 0.7586, 0.4272, 0.7084], ["Zr", 0.5081, 0.8352, 0.8804], ["O", 0.0827, 0.7124, 0.9481], ["Zr", 0.4065, 0.4166, 0.9268], ["O", 0.5339, 0.8207, 0.5971], ["Zr", 0.2256, 0.7064, 0.8218], ["O", 0.3082, 0.2681, 0.6717], ["Zr", 0.2356, 0.2981, 0.5694], ["O", 0.1527, 0.3356, 0.803], ["Hf", 0.3153, 0.618, 0.7198], ["O", 0.3232, 0.3561, 0.8767], ["O", 0.7611, 0.4908, 0.8665], ["O", 0.6837, 0.5018, 0.7873], ["Zr", 0.7377, 0.5305, 0.5214], ["O", 0.6365, 0.6446, 0.9739], ["O", 0.0549, 0.665, 0.5884], ["O", 0.5057, 0.4136, 0.8188], ["O", 0.6643, 0.8119, 0.9097], ["O", 0.863, 0.7251, 0.8927], ["Hf", 0.4011, 0.79, 0.555], ["O", 0.1043, 0.125, 0.9801], ["Zr", 0.0805, 0.5931, 0.5331], ["Hf", 0.9036, 0.9161, 0.6201], ["O", 0.5594, 0.6724, 0.8551], ["O", 0.0575, 0.0373, 0.4923], ["O", 0.5315, 0.2252, 0.6881], ["Zr", 0.8642, 0.3844, 0.9087], ["O", 0.654, 0.0455, 0.5696], ["O", 0.4381, 0.7731, 0.9432], ["Zr", 0.0321, 0.1503, 0.9171], ["O", 0.3338, 0.5629, 0.8137], ["O", 0.2817, 0.5184, 0.6615], ["O", 0.5149, 0.8993, 0.5152], ["O", 0.3582, 0.2207, 0.7869], ["Hf", 0.154, 0.7833, 0.6203], ["O", 0.8706, 0.8698, 0.9715], ["Hf", 0.1738, 0.384, 0.677], ["O", 0.4846, 0.6215, 0.5648], ["Zr", 0.0719, 0.4909, 0.7722], ["O", 0.9412, 0.2783, 0.9558], ["O", 0.9961, 0.9817, 0.9073], ["O", 0.2102, 0.1054, 0.734], ["Zr", 0.1707, 0.1569, 0.7935], ["O", 0.7992, 0.0091, 0.8538], ["O", 0.6421, 0.2896, 0.601], ["Hf", 0.5221, 0.8546, 0.7575], ["O", 0.5469, 0.4984, 0.9128], ["Hf", 0.0574, 0.0559, 0.704], ["O", 0.0698, 0.5943, 0.824], ["O", 0.3804, 0.4027, 0.4719], ["O", 0.6051, 0.8853, 0.702], ["Hf", 0.6818, 0.6159, 0.9051], ["O", 0.0551, 0.9095, 0.5863], ["O", 0.2315, 0.4572, 0.7377], ["O", 0.7461, 0.52, 0.5823], ["Hf", 0.3933, 0.1475, 0.7151], ["O", 0.9281, 0.0656, 0.6528], ["O", 0.154, 0.9692, 0.6599], ["Zr", 0.6718, 0.8795, 0.5585], ["O", 0.5377, 0.9046, 0.8188], ["O", 0.6307, 0.7098, 0.7615], ["O", 0.5105, 0.2464, 0.9449], ["Hf", 0.2639, 0.7294, 0.9305], ["Hf", 0.0062, 0.9029, 0.5239], ["O", 0.3657, 0.3681, 0.9898], ["O", 0.7637, 0.2366, 0.7968], ["O", 0.2267, 0.9141, 0.9405], ["Zr", 0.7204, 0.4484, 0.6423], ["Zr", 0.6732, 0.3544, 0.83], ["O", 0.1412, 0.1544, 0.5954], ["O", 0.3219, 0.8189, 0.8701], ["O", 0.8756, 0.1877, 0.5702], ["O", 0.1146, 0.7676, 0.5112], ["O", 0.0051, 0.4806, 0.9004], ["Zr", 0.3883, 0.5161, 0.5251], ["O", 0.6409, 0.1308, 0.4882], ["O", 0.4494, 0.6889, 0.6707], ["O", 0.336, 0.6857, 0.5051], ["O", 0.0976, 0.8126, 0.8505], ["Zr", 0.9822, 0.2264, 0.6193], ["O", 0.3859, 0.0351, 0.6685], ["O", 0.1913, 0.7274, 0.6803], ["O", 0.3033, 0.5594, 0.9536], ["Zr", 0.2745, 0.0477, 0.6202], ["Hf", 0.8887, 0.1315, 0.821], ["O", 0.7306, 0.7157, 0.511], ["O", 0.4723, 0.032, 0.7569], ["O", 0.8976, 0.8729, 0.4696]]}, "definitions": "The barrier for holes is the channel's valence edge less the insulator's, and that for electrons is the insulator's conduction edge less the channel's. By our own rule, the glass's valence edge passes over one filled level for every 20 anions, which in oxides usually puts it 0.2 to 0.7 eV under the highest, and with nitrogen can put it further. Its conduction edge passes over up to as many empty levels that are spread over fewer than ten atoms.", "run_times": ["r²SCAN and HSE06 on the channel's crystal in our DFT code (8 atoms): 46 s on 16 vCPUs (Intel Xeon).", "melt, quench and vibrations of the glass with PET-MAD, 6 runs (99 atoms): 1,718 to 1,877 s each on 4 vCPUs (AMD EPYC).", "r²SCAN relaxation of the glass in our DFT code, 6 runs (99 atoms): 141 to 843 s each on 16 vCPUs (AMD EPYC, Intel Xeon).", "levels of the glass in our DFT code, once with HSE06 and twice with dielectric-dependent PBE0, 6 runs (99 atoms): 269 to 452 s each on 16 vCPUs (AMD EPYC).", "melt and quench of the insulator on the channel with PET-MAD, 10 runs (226 atoms): 507 to 1,978 s each on 16 vCPUs (AMD EPYC, Intel Xeon).", "r²SCAN relaxation of the stack in our DFT code, 10 runs (226 atoms): 268 to 491 s each on 16 vCPUs (AMD EPYC, Intel Xeon)."]}